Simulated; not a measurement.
{"formula": "LaSCl", "space_group": "P4/nmm", "property": "relaxed structure and formation energy", "method": {"name": "r²SCAN+rVV10", "program": "dft"}, "notes": ["The hull is built from a list of measured and predicted phases of these elements, in the same method. Most of those were relaxed by a learned potential and then loosely by DFT, which in a few left the potential's cell as it was.", "The formation energy is relative to double hcp La, orthorhombic S₈ and Cl₂ molecules.", "The gap in r²SCAN+rVV10 is typically 20 to 30% too narrow, by our tests."], "structure": {"origin_choice": 2, "cell": {"a": 4.85, "c": 6.892}, "sites": [["La", "2c", 0.25, 0.25, 0.2163], ["S", "2a", 0.75, 0.25, 0], ["Cl", "2b", 0.75, 0.25, 0.5]], "relaxed_in": "r²SCAN+rVV10", "before_relaxation": {"source": "a calculated one from the Materials Project", "space_group": "Pbcm", "cell": {"a": 6.982, "b": 7.08, "c": 42.198}, "sites": [["La", "4c", 0.2139, 0.25, 0], ["La", "4d", 0.1851, 0.7056, 0.25], ["La", "8e", 0.1967, 0.694, 0.0829], ["La", "8e", 0.1985, 0.2301, 0.6655], ["S", "8e", 0.0331, 0.5365, 0.5413], ["S", "8e", 0.0431, 0.5147, 0.7088], ["S", "8e", 0.0464, 0.5147, 0.6259], ["Cl", "8e", 0.4308, 0.6147, 0.1934], ["Cl", "8e", 0.4335, 0.1404, 0.6106], ["Cl", "8e", 0.4558, 0.5813, 0.0349]]}}, "values": {"formation_energy_eV_per_atom": -2.658, "energy_above_hull_meV_per_atom": 29, "cohesive_energy_eV_per_atom": 5.53, "band_gap_eV": 3.17, "gap_is_direct": false, "least_direct_gap_eV": 3.25, "density_g_per_cm3": 4.23, "volume_Å3_per_atom": 27.02, "magnetic_order": "none", "dimensions_of_bonding": 3, "is_polar": false, "nearest_neighbours_Å": {"La–S": 2.85, "La–Cl": 3.11}, "neighbours": {"La": "4 S at 2.85 Å and 4 Cl at 3.11 Å [LaS₄Cl₄ cube]", "S": "4 La at 2.85 Å", "Cl": "4 La at 3.11 Å"}, "lowest_mixture_of_other_formulas": [{"formula": "La3S2Cl5", "space_group": "P2_1/c", "share_of_atoms": 0.667, "formation_energy_eV_per_atom": -2.762, "structure_is_by_analogy": true}, {"formula": "La2S3", "space_group": "Pnma", "share_of_atoms": 0.333, "formation_energy_eV_per_atom": -2.538, "structure_is_from": "the Materials Project"}], "energy_above_that_mixture_meV_per_atom": 29}, "measured": ["Measured on LaSCl (orthorhombic, α-CeSI type, Pbca): density 4.16 g/cm³ (X-ray density, X-ray powder diffraction).", "Measured on LaSCl (Pbcm): volume 28.01 Å³/atom (diffraction)."], "notes_on_the_results": {"notes": ["DFT reaches this structure both by itself and after a learned potential has taken the relaxation's first steps. No distortion of lower symmetry was looked for, except any that an order of spins or orbitals brings, so the crystal may be unstable against one.", "The crystal's relaxation began in space group Pbcm with 72 atoms in the primitive cell, and ended within 0.03 Å of the higher symmetry of space group P4/nmm.", "Through its 4 S and 4 Cl, La shares edges with 12 La.", "Another structure of this formula, one built by analogy with a form of DySCl, in space group P2_1/c, lies 18 meV per atom below the crystal. That structure has a formation energy of −2.676 eV per atom and 28.5 Å³ per atom, and is listed with 12 atoms in its primitive cell. On its own mesh of k-points, that structure's gap is 3.3 eV in r²SCAN+rVV10.", "No moments survive from a start with parallel spins.", "The band gap is indirect, from a point near k = (0.21, 0.21, 0.5) to Γ. The least direct gap lies at a point near k = (0.29, 0.29, 0.5). Here k is in the reciprocal axes of the conventional cell."], "on_the_method": {"known_error": "On compounds with a large volume per atom in our tests, it missed measured formation enthalpies by 0.06 eV per atom and volumes by 1.7% on average. Its competing phases and elements may have used any of our builds. Put on one zero, their energies agreed within 0.13 meV per atom in nine of ten, but about one magnetic run in fifty ended in another state."}}, "run_times": {"relaxation_and_ground_state": ["The learned potential PET-MAD, first guess at the structure, which DFT may not use (72 atoms): 21 s on 4 vCPUs (Intel Xeon).", "r²SCAN+rVV10 single point, 2 runs (72 atoms, 12 k-points, spin-polarised): 24 s to 2.1 min each on 16 vCPUs.", "r²SCAN+rVV10 single point, 2 runs (6 atoms): 11 s (64 k-points, spin-polarised) and 17 s (256 k-points) on 4 vCPUs (Intel Xeon).", "r²SCAN+rVV10 relaxation, 3 runs (72 atoms): from 28 s (30 k-points, 2 steps) to 2.0 min (12 k-points, 11 steps) on 16 vCPUs, summing to 3.3 min.", "r²SCAN+rVV10 relaxation (6 atoms, 64 k-points, 2 steps): 9 s on 4 vCPUs (Intel Xeon).", "r²SCAN+rVV10 single point with band energies, 3 runs (6 atoms, 64 k-points): from 8 s (bands at 26 k-points) to 13 s (bands at 43 k-points) on 4 vCPUs (Intel Xeon), summing to 31 s.", "Together these used 98 vCPU-minutes."]}}